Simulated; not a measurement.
{"formula": "BaAg2TiS4", "space_group": "I222", "property": "relaxed structure and formation energy", "method": {"name": "r²SCAN", "program": "dft", "known_error": "On compounds other than oxides and halides in our tests, it missed measured formation enthalpies by 0.06 eV per atom and volumes by 1.6% on average. Its competing phases and elements may have used any of our builds. Put on one zero, their energies agreed within 0.13 meV per atom in nine of ten, but about one magnetic run in fifty ended in another state."}, "notes": ["A learned potential took the relaxation's first steps, and DFT finished it. No distortion of lower symmetry was looked for, except any that an order of spins or orbitals brings, so the crystal may be unstable against one.", "The hull is built from a list of measured and predicted phases of these elements, in the same method. Most of those were relaxed by a learned potential and then loosely by DFT, which in a few left the potential's cell as it was.", "In our tests the cohesive energies of 22 transition metals missed by 0.4 eV per atom on average, and a compound carries its elements' errors in proportion.", "Our list of phases has no other structure of this formula, so none was compared.", "r²SCAN puts Cu's and Ag's filled d levels too high, so such a compound's gap is typically 0.6 to 1.1 eV too narrow, and can close."], "caution": "Some of these results are doubtful; see the notes after them.", "values": {"formation_energy_eV_per_atom": -1.264, "energy_above_hull_meV_per_atom": 2, "cohesive_energy_eV_per_atom": 4.3, "band_gap_eV": 0.59, "gap_is_direct": true, "least_direct_gap_eV": 0.59, "density_g_per_cm3": 4.54, "volume_Å3_per_atom": 24.19, "magnetic_order": "none", "dimensions_of_bonding": 3, "is_polar": false, "nearest_neighbours_Å": {"Ti–S": 2.28, "Ag–S": 2.46, "Ba–S": 3.31}, "neighbours": {"Ag": "4 S (2 at 2.46 and 2 at 2.86 Å, the nearest two 173° apart) and 1 Ag at 2.95 Å [AgS₄, with angles of 87, 96, 127 and 173°]", "Ba": "8 S (4 at 3.31 and 4 at 3.32 Å) [BaS₈ triangular dodecahedron]", "Ti": "4 S at 2.28 Å [TiS₄ tetrahedron, angles 106 to 114°]", "S": "1 Ti at 2.28 Å, 2 Ag at 2.46 and 2.86 Å and 2 Ba at 3.31 and 3.32 Å"}, "shortest_distances_of_other_pairs_Å": {"Ag–Ti": 3.59, "Ag–Ba": 3.9}, "lowest_mixture_of_other_formulas": [{"formula": "BaTiS3", "space_group": "Cc", "share_of_atoms": 0.625, "formation_energy_eV_per_atom": -1.951, "structure_is_from": "Alexandria"}, {"formula": "Ag2S", "space_group": "Cmcm", "share_of_atoms": 0.375, "formation_energy_eV_per_atom": -0.125, "structure_is_from": "the Materials Project"}], "energy_above_that_mixture_meV_per_atom": 2}, "structure": {"cell": {"a": 6.551, "b": 7.21, "c": 8.194}, "sites": [["Ag", "4i", 0, 0, 0.3199], ["Ba", "2b", 0.5, 0, 0], ["Ti", "2d", 0, 0.5, 0], ["S", "8k", 0.1892, 0.3102, 0.837]], "relaxed_in": "r²SCAN", "before_relaxation": {"source": "a calculated one from the Alexandria database", "space_group": "I222", "cell": {"a": 6.536, "b": 7.3, "c": 8.268}, "sites": [["Ag", "4i", 0, 0, 0.3195], ["Ba", "2b", 0.5, 0, 0], ["Ti", "2d", 0, 0.5, 0], ["S", "8k", 0.1884, 0.3108, 0.8366]]}}, "notes_on_the_results": {"notes": ["With a gap as narrow as this crystal's, r²SCAN can put the wrong valley lowest, as it does in Ge.", "Through its 4 S, Ag shares edges with 4 Ba, and corners with 4 Ag (Ag–S–Ag 140°) and 4 Ti. Through its 8 S, Ba shares edges with 8 Ag and 2 Ti, and corners with 8 Ba and 4 Ti. Through its 4 S, Ti shares edges with 2 Ba, and corners with 8 Ag and 4 Ba.", "The formation energy is relative to fcc Ag, bcc Ba, ω-Ti (lower in r²SCAN than its usual form) and orthorhombic S₈.", "The relaxed crystal is itself among the listed phases, one from OQMD.", "No moments survive from a start with parallel spins.", "The band gap is direct, at the zone-boundary point k = (0, 0, 1). Here k is in the reciprocal axes of the conventional cell."]}, "run_times": {"relaxation_and_ground_state": ["The learned potential PET-MAD, first guess at the structure, which DFT may not use (8 atoms): 11 s on 4 vCPUs (Intel Xeon).", "r²SCAN single point, 2 runs (8 atoms): 15 s (6×6×6 k-mesh) and 21 s (4×4×4 k-mesh, spin-polarised) on 4 vCPUs (AMD EPYC).", "r²SCAN relaxation (8 atoms, 96 k-points, 5 steps): 16 s on 4 vCPUs (AMD EPYC).", "r²SCAN single point with band energies (8 atoms, 5×5×5 k-mesh, bands at 153 k-points): 20 s on 16 vCPUs (AMD EPYC).", "r²SCAN single point with band energies (8 atoms, 5×5×5 k-mesh, bands at 13 k-points): 11 s on 4 vCPUs (AMD EPYC).", "Together these used 10 vCPU-minutes."]}}